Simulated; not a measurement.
{"formula": "Ba2Pt4InBi3", "space_group": "P-4m2", "property": "orbital make-up of the electronic states", "method": {"name": "r²SCAN+rVV10, with Löwdin's projections of the states", "program": "our DFT code", "known_error": "In our tests on 61 crystals, our DFT code and VASP agreed within 0.05 eV on a centre and 1 point on a share nine times in ten, but another choice of orbitals often changes a share by 10 to 60% of itself, and typically moves a centre by 0.1 eV, or by 0.3 for an early metal's d and 0.7 for a metal's p."}, "notes": ["Our DFT code projects the states on free atoms' orbitals, made orthogonal by Löwdin's method, and our own script averages over energy, so counts and shares are approximate.", "A shell's centre is the mean energy of the middle 80% of its filled states, over all its element's atoms, and its marks are the means around their 10% and 90% points. Its count includes its share of the bonds, so a formally empty shell has one too.", "Energies are from the Fermi level, and states are counted down to −12 eV, or −17 for Ba 5p, In 5s, In 5p, Bi 6s and Bi 6p. A shell may have gaps between its marks, so its centre is a mean and needn't be a level. Weight in a distant band can pull a mark far out, and the centre too.", "Densities of states are of both spins, and are converged to about 5%, except beside narrow peaks and in dips. Those at the Fermi level are averaged over about 0.1 eV, so beside a steep edge they take in its tail.", "The rest of the states lies in shells that aren't named, such as most elements' outer s, or in no orbital, as between the atoms. Most metals' empty p shells aren't projected on, so their neighbours' counts and shares take in part of that weight.", "The empty d shell of Ba is projected on for the shares, and not for the counts.", "The d shell of Ba is wide enough to take in part of the neighbours' states, so its weight at the Fermi level can be too high.", "These states are calculated without spin–orbit coupling, which would split Ba 5p, Bi 6p, In 5p and Pt 5d."], "values": {"filled_shells": {"Ba 5p": {"electrons_per_atom": 6.0, "centre_eV": -13.63, "lower_mark_eV": -13.8, "upper_mark_eV": -12.9}, "Pt 5d": {"electrons_per_atom": 9.2, "centre_eV": -3.08, "lower_mark_eV": -4.5, "upper_mark_eV": -1.6}, "In 5s": {"electrons_per_atom": 1.4, "centre_eV": -5.66, "lower_mark_eV": -7.4, "upper_mark_eV": -1.3}, "In 5p": {"electrons_per_atom": 2.2, "centre_eV": null, "lower_mark_eV": null, "upper_mark_eV": -0.3}, "Bi 6s": {"electrons_per_atom": 1.8, "centre_eV": -11.34, "lower_mark_eV": -12.5, "upper_mark_eV": -5.3}, "Bi 6p": {"electrons_per_atom": 3.5, "centre_eV": -3.52, "lower_mark_eV": -5.8, "upper_mark_eV": -0.6}}, "states_at_the_fermi_level_per_eV_per_atom": 0.57, "mean_states_per_eV_per_atom_in_ranges_from_the_fermi_level": {"−1.5 to 0 eV": 0.54, "−0.3 to 0 eV": 0.55, "0 to 0.3 eV": 0.45, "0 to 1.5 eV": 0.38}, "shares_at_the_fermi_level_percent": {"Bi 6p": 28, "Pt 5d": 27, "Ba 5d": 21, "In 5p": 11, "Bi 6s": 3, "In 5s": 1, "the rest": 8}, "states_at_the_fermi_level_per_eV_per_atom_of_its_element": {"Ba 5d": 0.6, "Pt 5d": 0.39, "In 5s": 0.076, "In 5p": 0.64, "Bi 6s": 0.054, "Bi 6p": 0.52}}, "structure": {"cell": {"a": 4.859, "c": 10.805}, "sites": [["Ba", "2g", 0, 0.5, 0.2426], ["Pt", "1a", 0, 0, 0], ["Pt", "1b", 0.5, 0.5, 0], ["Pt", "2g", 0, 0.5, 0.621], ["In", "1c", 0.5, 0.5, 0.5], ["Bi", "1d", 0, 0, 0.5], ["Bi", "2g", 0, 0.5, 0.8763]], "relaxed_in": "r²SCAN+rVV10", "starting_structure": "a calculated one from the Alexandria database"}, "ground_state": {"method": "r²SCAN+rVV10", "program": "our DFT code", "energy_above_hull_meV_per_atom": 31, "magnetic_order": "none"}, "notes_on_the_results": {"notes": ["Part of In 5p lies far down, among the s bands, which pull its lower mark down to −9.2 eV, and can pull its centre too, which comes out at −3.01 eV, so neither is given as a value.", "Within 1.5 eV of the Fermi level the density of states, per eV and atom and averaged over about 0.1 eV, is highest (0.68) at −1.05 eV. Within 1.5 eV of the Fermi level it is lowest (0.24) at the upper end of that range."]}, "run_times": {"this_property": ["Our DFT code, r²SCAN+rVV10 single point with density of states, 2 runs (10 atoms, 196 k-points, 1,176-point k-mesh for the density of states): 30 to 31 s each on 16 vCPUs (AMD EPYC).", "Of these, the runs added for the analysis of the shells (methods run: r²SCAN+rVV10) used 8.0 vCPU-minutes.", "Of these, the runs added for the analysis of the Fermi level (methods run: r²SCAN+rVV10) used 8.3 vCPU-minutes.", "A calculation may also rest on runs that weren't added for it."]}}